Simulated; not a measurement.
{"title": "On bare hexagonal La₂O₃(0001), one La atom takes 1 HCOO", "sort": "removal by an acid", "process": "A model of a step in thermal atomic layer etching. Materials and reagents are varied systematically, so this pair needn't be a known or workable etch.", "surface": "bare hexagonal La₂O₃(0001). The reacting atom is one of the top La atoms, chosen for its low coordination. It starts with 6 O as neighbours.", "notation": "Each energy is that of its equation's right side less the left, so it's negative where energy is released. What isn't in square brackets is a gas.", "series": [{"series": "On oxides, a metal atom takes 1 HCOO", "what_changes": "the surface", "here": "bare hexagonal La₂O₃(0001)"}, {"series": "On bare hexagonal La₂O₃(0001), one La atom takes 1 of an anionic ligand", "what_changes": "the ligand", "here": "HCOO"}, {"series": "On bare hexagonal La₂O₃(0001), one La atom takes one HCOO after another", "what_changes": "their number", "here": 1}], "method": {"slab": "The slab was cut from the bulk crystal, with 2 layers of five planes, of which the lowest is held. Its back is bare and relaxed. For this record DFT relaxed all but the 45 held atoms of the slab's 90 (La₃₆O₅₄), in a periodic cell of 11.79 by 11.79 Å at 120° (1.20 nm²) that is 30 Å high.", "dft": "Plane-wave PAW DFT in our DFT code, with a cutoff of 570 eV (around which the plane waves fade out), a 2×2 mesh of k-points shifted from Γ by 0.5 and 0.5 of a step, Gaussian smearing of 0.02 eV and a dipole correction. Each gas is one molecule in a box, at the same cutoff. Structures were converged on r²SCAN+rVV10's own forces, to 0.03 eV/Å unless a doubt says otherwise, by our optimiser, in which a learned potential only chooses the next point. Each energy is then a single point with a search for lower electronic states, magnetic ones included. The values in HSE06-D3(BJ), rev-vdW-DF2, RPBE and ωB97M-V are such single points on r²SCAN+rVV10's structures, and not those methods' own minima or saddles. RPBE has no dispersion term, so can put a state that dispersion binds, as it does a large adsorbed molecule, far too high.", "search": "Each changed surface was searched with the potential PET-MAD-S 1.6, learned from r²SCAN without spin, with D3(BJ) added, in 432 relaxations from random starts, short hot dynamics, ligands placed anew, hops of anions and hops of protons. Only forms in which every ligand is whole and bonded to the reacting atom, and no other metal atom has moved by over 1.6 Å, were counted. Those counts include a deeper search, from new starts and with more moves of anions, for the surface with 1 HCOO on its La atom and 1 H on its O atoms. Molecules' shapes and spins were searched with the learned potential OrbMol-v2. DFT relaxed the lowest one or few of each, and its own lowest is given. A lower form may exist."}, "known_errors": ["This sort missed our check against whether acetylacetone etches oxide powders continuously, a little or not at all, which tests only an order. Over 9 cases, the energy of an atom's whole removal from one flat face in r²SCAN+rVV10 put 7 of 20 like pairs (35%) in the measured order, where the mark was 75% and chance gives 50%. So these energies alone don't tell which oxides an acid etches. No other acid was tested. Split afterwards, 4 of 6 pairs of one valence were right, but only 3 of the other 14. The likely reason is that these energies lack the entropy of the gas that is used up, and so favour a metal that takes more ligands.", "A search with twice the effort and another seed led DFT to a form of one of the changed surfaces over 0.1 eV lower in 11 of 46 repeated cases (by up to 1.33 eV). Those repeats were made without any deeper search. On halides, slabs with 1.5 to 2.1 times the atoms changed 12 cases' energies by 0.076 eV on average (2.1% of their mean size), and by at most 0.22. VASP, on the same structures and where it found the same total moments, changed 26 cases' energies by 0.035 eV on average (1.3% of their mean size), and by at most 0.18. A finer k-mesh changed 24 cases' energies by 0.007 eV on average (0.2% of their mean size), and by at most 0.08.", "With two or more ligands on the atom, one search alone can miss a far lower form. ", "Molecules and crystals passed our check of the changes between like cases, against measured or tabulated enthalpies, which include the vibrations that these energies lack. r²SCAN+rVV10's mean errors, with their shares of the enthalpies' mean size, were 0.17 eV (5%) for 19 sublimations of halides, 0.10 eV (9%) for 13 gaseous dimers and adducts, 0.31 eV (33%) for 9 gas reactions that each exchange two to four F for Cl (half of it from InF₃ alone) and 0.33 eV (35%) for 4 reactions that form gaseous acetylacetonates. In the first two groups its values mostly lie above the enthalpies. On r²SCAN+rVV10's structures the four shares were 4, 8, 50 and 52% in HSE06-D3(BJ); 11, 10, 39 and 46% in rev-vdW-DF2; 43, 42, 41 and 53% in RPBE; 4, 5, 35 and 24% in ωB97M-V.", "Energies are electronic ones, extrapolated to no smearing, with no zero-point, thermal or entropy terms and no spin–orbit coupling. They hold for this slab and coverage, and the slab's size wasn't varied for this case.", "These are differences between minima. No barrier was calculated, nor any decomposition of the ligands, and each gas is the one written molecule, though some would condense or form larger ones."], "values": [{"quantity": "energy to take up the last ligand from its acid", "definition": "[the starting surface] + HCOOH → [the surface with 1 HCOO on its La atom and 1 H on its O atoms]", "eV": {"r²SCAN+rVV10": -1.96, "HSE06-D3(BJ)": -2.02, "rev-vdW-DF2": -1.69, "RPBE": -1.04, "ωB97M-V": -1.97}, "agreement": "The 4 methods with dispersion agree on the sign, and span 0.33 eV, or 17% of r²SCAN+rVV10's value. RPBE, without dispersion, has the same sign as r²SCAN+rVV10."}], "states": {"about": "All of these are r²SCAN+rVV10's, unless a key names another method. An atom's number is its place in the cell, and a bonded neighbour is any atom within about 1.3 times the sum of the covalent radii. A slab's gap and edges are those of the whole thin slab at its k-points, surface states and underside included, so they aren't the material's own. Those points omit Γ, so they can overstate even the slab's gap, and serve only to compare states. The dipole is the whole cell's, and is positive where its positive end is on top. Numbers differ from state to state. Positions are those of the reacting atom, its ligands and their bonded neighbours, or of the atoms around a vacancy, with the vacuum along +z.", "each": [{"state": "the starting surface", "formula": "La₃₆O₅₄", "bonded_neighbours_Å": {"La78": "O87 2.35, O90 2.35, O86 2.35, O69 2.72, O70 2.72, O72 2.72"}, "bonds_that_tie_it_to_the_surface_Å": {"La78": [2.35, 2.35, 2.35, 2.72, 2.72, 2.72]}, "bader_charges_e": {"La78": 2.09}, "gap_eV": {"r²SCAN+rVV10": 4.45, "HSE06-D3(BJ)": 5.39}, "band_edges_from_the_vacuum_eV": {"r²SCAN+rVV10": {"highest_filled": -5.74, "lowest_empty": -1.29}, "HSE06-D3(BJ)": {"highest_filled": -6.37, "lowest_empty": -0.98}}, "dipole_e_Å": 0.01, "positions_Å": "O69 0.00 6.80 14.16; O70 1.96 10.20 14.16; O72 3.92 6.80 14.16; La78 1.96 7.94 15.67; O86 1.96 5.67 16.27; O87 0.00 9.07 16.27; O90 3.92 9.07 16.27"}, {"state": "the surface with 1 HCOO on its La atom and 1 H on its O atoms", "formula": "La₃₆CH₂O₅₆", "other_starts_relaxed_by_dft_lie_higher_by_eV": [0.04, 0.04, 0.04], "bonded_neighbours_Å": {"La78": "O87 2.32, O90 2.33, O86 2.37, O91 2.57, O70 2.71, O69 2.87, O72 3.03", "H95": "O82 0.97"}, "bonds_that_tie_it_to_the_surface_Å": {"La78": [2.32, 2.33, 2.37, 2.71, 2.87, 3.03]}, "ligands'_bonds_to_metal_atoms_Å": ["HCOO: O91–La74 2.99, O91–La78 2.57, O93–La74 2.54"], "rise_from_its_starting_place_Å": 0.07, "bader_charges_e": {"La78": 2.11, "O91": -1.31, "O93": -1.29, "sum over the ligands": -0.83}, "gap_eV": {"r²SCAN+rVV10": 4.31, "HSE06-D3(BJ)": 5.29}, "band_edges_from_the_vacuum_eV": {"r²SCAN+rVV10": {"highest_filled": -5.67, "lowest_empty": -1.36}, "HSE06-D3(BJ)": {"highest_filled": -6.29, "lowest_empty": -1.0}}, "dipole_e_Å": -0.01, "positions_Å": "O69 -0.23 6.87 14.17; O70 2.05 10.22 14.22; O72 4.23 6.97 14.10; La74 -0.05 4.63 15.67; La78 1.90 7.98 15.74; O82 -0.03 2.22 16.67; O86 2.06 5.64 15.42; O87 -0.04 9.18 16.14; O90 3.87 9.05 16.38; O91 0.65 6.77 17.63; C92 0.77 5.80 18.43; O93 0.61 4.59 18.12; H94 1.03 6.03 19.48; H95 0.06 2.50 17.59"}, {"state": "HCOOH", "formula": "CH₂O₂", "bonded_neighbours_Å": {"H1": "O2 0.97"}, "bader_charges_e": {"H1": 0.59, "O4": -1.21}}]}, "run_times": ["r²SCAN+rVV10 relaxation in our DFT code, with the learned potential PET-MAD choosing the steps, 5 runs (90 to 95 atoms): 78 to 384 s each on 16 vCPUs (AMD EPYC).", "r²SCAN+rVV10 single point in our DFT code, with a search for lower electronic states, 5 runs (90 to 95 atoms): 175 to 486 s each on 16 vCPUs (AMD EPYC, Intel Xeon).", "search for low forms with the learned potential PET-MAD and D3(BJ), 4 runs (92 to 95 atoms): 586 to 3,362 s each on 16 vCPUs (AMD EPYC, Intel Xeon).", "search for low forms with the learned potential PET-MAD and D3(BJ) (90 atoms): 1,950 s on 32 vCPUs (AMD EPYC).", "rev-vdW-DF2 single point in our DFT code, with a search for lower electronic states, 2 runs (90 to 95 atoms): 117 to 236 s each on 16 vCPUs (AMD EPYC, Intel Xeon).", "RPBE single point in our DFT code, with a search for lower electronic states, 2 runs (90 to 95 atoms): 113 to 192 s each on 16 vCPUs (AMD EPYC).", "HSE06-D3(BJ) single point in our DFT code, with a search for lower electronic states (90 atoms): 36 s on one H200.", "ωB97M-V single point in our DFT code, with a search for lower electronic states (90 atoms): 90 s on one H200.", "a run of our DFT code that needed more memory, 2 runs (95 atoms): 398 to 1,513 s each on 16 vCPUs (AMD EPYC).", "HSE06-D3(BJ) single point in our DFT code, with a search for lower electronic states (95 atoms): 730 s on 32 vCPUs (Intel Xeon).", "ωB97M-V single point in our DFT code, with a search for lower electronic states (95 atoms): 3,326 s on 32 vCPUs (Intel Xeon).", "search for a molecule's low forms with the learned potential OrbMol-v2 (5 atoms): 11 s on 8 vCPUs (AMD EPYC).", "r²SCAN+rVV10 relaxation of a molecule in our DFT code, with the learned potential OrbMol-v2 choosing the steps (5 atoms): 16 s on 16 vCPUs (AMD EPYC).", "r²SCAN+rVV10 single point of a molecule in our DFT code, with a search for lower electronic states (5 atoms): 40 s on 8 vCPUs (AMD EPYC).", "rev-vdW-DF2 single point of a molecule in our DFT code, with a search for lower electronic states (5 atoms): 21 s on 8 vCPUs (AMD EPYC).", "RPBE single point of a molecule in our DFT code, with a search for lower electronic states (5 atoms): 13 s on 8 vCPUs (AMD EPYC).", "HSE06-D3(BJ) single point of a molecule in our DFT code, with a search for lower electronic states (5 atoms): 28 s on 8 vCPUs (AMD EPYC).", "ωB97M-V single point of a molecule in our DFT code, with a search for lower electronic states (5 atoms): 72 s on 8 vCPUs (AMD EPYC)."]}